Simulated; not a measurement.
{"formula": "(VO)3(AsO4)2·2H2O", "space_group": "P-1", "property": "electric field gradients and quadrupole couplings", "method": {"name": "r²SCAN+U (U = 1 eV on V)", "program": "dft", "known_error": "In our tests on 74 crystals, none a known magnet or with a U, 83 quadrupole couplings lay typically 10% from the measured ones, but small ones can be far off, and in four salts with nearly degenerate d orbitals Fe's Mössbauer splittings were mostly 1.6 to 3 times too large."}, "notes": ["The gradients are for atoms at rest. Vzz is the tensor's principal value of largest size. A coupling is the size of eQVzz/h, for the isotope's tabulated quadrupole moment Q (Stone, IAEA, INDC(NDS)-0833, 2021). A site's number counts its element's sites in the structure's order.", "The gradients are those of the magnetic state, whose order, uneven filling of the orbitals or slight distortion can give a site a gradient or an asymmetry that the structure's symmetry forbids. Where it makes a site's atoms differ, the largest is given. An NQR line leaves out the hyperfine field of that order, which would split it.", "Our tests had no ²H. Where water or a CH₃, NH₃ or NH₄ group turns, a measured coupling is an average, and can be far smaller.", "The remaining notes are on the crystal's structure and ground state.", "r²SCAN+U can choose the wrong magnetic order, or give one to a crystal that really has none.", "A U can give moments to a compound with one d electron that really has none, as it does the metal SrVO₃, and VO₂, whose ions really pair."], "caution": "The crystal's structure or ground state is in some doubt; see the notes after the results.", "values": {"sites": {"V1": {"Vzz_1e21_V_per_m2": 4.39, "asymmetry": 0.2, "isotope": "51V", "quadrupole_coupling_size_MHz": 5.52, "highest_NQR_line_MHz": 1.18}, "V2": {"Vzz_1e21_V_per_m2": 3.66, "asymmetry": 0.3, "isotope": "51V", "quadrupole_coupling_size_MHz": 4.6, "highest_NQR_line_MHz": 0.978}, "V3": {"Vzz_1e21_V_per_m2": 3.05, "asymmetry": 0.14, "isotope": "51V", "quadrupole_coupling_size_MHz": 3.83, "highest_NQR_line_MHz": 0.819}, "H1": {"Vzz_1e21_V_per_m2": 3.62, "asymmetry": 0.13, "isotope": "2H", "quadrupole_coupling_size_MHz": 0.25, "highest_NQR_line_MHz": 0.196}, "H2": {"Vzz_1e21_V_per_m2": 3.41, "asymmetry": 0.14, "isotope": "2H", "quadrupole_coupling_size_MHz": 0.235, "highest_NQR_line_MHz": 0.185}, "H3": {"Vzz_1e21_V_per_m2": 3.1, "asymmetry": 0.14, "isotope": "2H", "quadrupole_coupling_size_MHz": 0.214, "highest_NQR_line_MHz": 0.168}, "H4": {"Vzz_1e21_V_per_m2": 3.4, "asymmetry": 0.13, "isotope": "2H", "quadrupole_coupling_size_MHz": 0.235, "highest_NQR_line_MHz": 0.184}, "As1": {"Vzz_1e21_V_per_m2": 2.12, "asymmetry": 0.26, "Vzz_axis": "towards a neighbouring O", "isotope": "75As", "quadrupole_coupling_size_MHz": 15.9, "highest_NQR_line_MHz": 8.05}, "As2": {"Vzz_1e21_V_per_m2": 4.57, "asymmetry": 0.61, "Vzz_axis": "at 85° to its shortest bond (to O)", "isotope": "75As", "quadrupole_coupling_size_MHz": 34.3, "highest_NQR_line_MHz": 18.2}, "O1": {"Vzz_1e21_V_per_m2": 13.5, "asymmetry": 0.46, "isotope": "17O", "quadrupole_coupling_size_MHz": 8.38, "highest_NQR_line_MHz": 2.42}, "O2": {"Vzz_1e21_V_per_m2": 12.9, "asymmetry": 0.3, "isotope": "17O", "quadrupole_coupling_size_MHz": 7.98, "highest_NQR_line_MHz": 2.35}, "O3": {"Vzz_1e21_V_per_m2": -0.41, "asymmetry": 0.28, "isotope": "17O", "quadrupole_coupling_size_MHz": 0.257, "highest_NQR_line_MHz": 0.076}, "O4": {"Vzz_1e21_V_per_m2": 13.2, "asymmetry": 0.21, "isotope": "17O", "quadrupole_coupling_size_MHz": 8.19, "highest_NQR_line_MHz": 2.44}, "O5": {"Vzz_1e21_V_per_m2": -14.4, "asymmetry": 0.66, "isotope": "17O", "quadrupole_coupling_size_MHz": 8.9, "highest_NQR_line_MHz": 2.49}, "O6": {"Vzz_1e21_V_per_m2": 13.2, "asymmetry": 0.52, "isotope": "17O", "quadrupole_coupling_size_MHz": 8.18, "highest_NQR_line_MHz": 2.34}, "O7": {"Vzz_1e21_V_per_m2": 12.4, "asymmetry": 0.68, "isotope": "17O", "quadrupole_coupling_size_MHz": 7.67, "highest_NQR_line_MHz": 2.14}, "O8": {"Vzz_1e21_V_per_m2": 1.31, "asymmetry": 0.16, "isotope": "17O", "quadrupole_coupling_size_MHz": 0.813, "highest_NQR_line_MHz": 0.243}, "O9": {"Vzz_1e21_V_per_m2": -14.0, "asymmetry": 0.59, "isotope": "17O", "quadrupole_coupling_size_MHz": 8.66, "highest_NQR_line_MHz": 2.45}, "O10": {"Vzz_1e21_V_per_m2": 14.2, "asymmetry": 0.29, "isotope": "17O", "quadrupole_coupling_size_MHz": 8.79, "highest_NQR_line_MHz": 2.59}, "O11": {"Vzz_1e21_V_per_m2": -2.05, "asymmetry": 0.48, "isotope": "17O", "quadrupole_coupling_size_MHz": 1.27, "highest_NQR_line_MHz": 0.365}, "O12": {"Vzz_1e21_V_per_m2": 13.2, "asymmetry": 0.26, "isotope": "17O", "quadrupole_coupling_size_MHz": 8.14, "highest_NQR_line_MHz": 2.41}, "O13": {"Vzz_1e21_V_per_m2": 13.5, "asymmetry": 0.52, "isotope": "17O", "quadrupole_coupling_size_MHz": 8.35, "highest_NQR_line_MHz": 2.39}}}, "structure": {"cell": {"a": 5.124, "b": 7.85, "c": 12.37, "alpha": 72.38, "beta": 80.47, "gamma": 85.9}, "sites": [["V", "2i", 0.017, 0.181, 0.1646], ["V", "2i", 0.2505, 0.7251, 0.2619], ["V", "2i", 0.4796, 0.2906, 0.3202], ["H", "2i", 0.1953, 0.5175, 0.6025], ["H", "2i", 0.2292, 0.7091, 0.5106], ["H", "2i", 0.2571, 0.8026, 0.0017], ["H", "2i", 0.3296, 0.9867, 0.9011], ["As", "2i", 0.1834, 0.3714, 0.886], ["As", "2i", 0.3292, 0.1311, 0.6097], ["O", "2i", 0.1137, 0.2777, 0.6535], ["O", "2i", 0.1198, 0.6739, 0.1334], ["O", "2i", 0.1643, 0.9879, 0.172], ["O", "2i", 0.18, 0.3451, 0.0265], ["O", "2i", 0.2287, 0.6427, 0.5917], ["O", "2i", 0.2491, 0.5903, 0.8147], ["O", "2i", 0.256, 0.9141, 0.6891], ["O", "2i", 0.2563, 0.2532, 0.2485], ["O", "2i", 0.2741, 0.8631, 0.9184], ["O", "2i", 0.3215, 0.1496, 0.4724], ["O", "2i", 0.3337, 0.5162, 0.3305], ["O", "2i", 0.3631, 0.8326, 0.3712], ["O", "2i", 0.4074, 0.2244, 0.8465]], "relaxed_in": "r²SCAN+U (U = 1 eV on V)", "starting_structure": "a calculated one from the Materials Project"}, "ground_state": {"method": "r²SCAN+U", "program": "dft", "energy_above_hull_meV_per_atom": 0, "magnetic_order": "ferromagnetic", "kind_of_order_is_decided_in_this_method": false}, "notes_on_the_results": {"notes": ["By Löwdin's projections, As1's p orbital along the axis of Vzz holds 0.65 electrons, and the two across it 0.65 each on average; As2's p orbital along the axis of Vzz holds 0.65 electrons, and the two across it 0.65 each on average. These counts move charge from anions to cations, so they compare only between sites with like neighbours, and to about 0.03 electron. In our tests an imbalance of under 0.2 electron followed the gradient poorly.", "The remaining notes are on the crystal's structure and ground state.", "The magnetic order is undecided, since the lowest states are too close to rank with confidence.", "The gap depends on the order: in r²SCAN+U and on the same k-points, another state, with opposed spins and no net moment, has a gap that is 0.11 eV wider.", "The electrons with a U may settle in several states, and this is the lowest that a search found in this cell."]}, "run_times": {"this_property": ["r²SCAN+U single point with electric field gradients (44 atoms, 96 k-points, spin-polarised): 94 s on 16 vCPUs (AMD EPYC).", "r²SCAN+U single point (44 atoms, 96 k-points, spin-polarised): 2.1 min on 16 vCPUs (AMD EPYC).", "Together these used 58 vCPU-minutes."]}}